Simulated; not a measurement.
{"formula": "Hg2PdF4", "space_group": "Immm", "property": "relaxed structure and formation energy", "method": {"name": "r²SCAN+rVV10", "program": "our DFT code", "known_error": "On crystals of molecules or chains in our tests, it missed measured formation enthalpies by 0.07 eV per atom and volumes by 3% on average; but in 131 F-rich crystals, r²SCAN+rVV10, mostly without a U, made every volume smaller than the measured one, by 6% on average. Its competing phases and elements may have used any of our builds. Put on one zero, their energies agreed within 0.13 meV per atom in nine of ten, but about one magnetic run in fifty ended in another state."}, "notes": ["A learned potential took the relaxation's first steps, and DFT finished it. No distortion of lower symmetry was looked for, except any that an order of spins or orbitals brings, so the crystal may be unstable against one.", "The values with spin–orbit coupling rest on a further run, with no atom moved. All the others leave it out. In our tests on six compounds, our DFT code and VASP differed by 0.01 eV per atom on average in the coupling's effect on the formation energy.", "The hull is built from a list of measured and predicted phases of these elements, in the same method. Most of those were relaxed by a learned potential and then loosely by DFT, which in a few left the potential's cell as it was.", "In our tests the cohesive energies of 22 transition metals missed by 0.4 eV per atom on average, and a compound carries its elements' errors in proportion.", "Our list of phases has no other structure of this formula, so none was compared.", "In our tests on compounds of Rh, Ir, Pd, Pt or Au with oxygen or a halogen, the gap in r²SCAN+rVV10 was typically 30 to 50% narrower than HSE06's, which may itself be too wide."], "values": {"formation_energy_eV_per_atom": -1.353, "energy_above_hull_meV_per_atom": 74, "cohesive_energy_eV_per_atom": 2.71, "band_gap_eV": 1.65, "gap_is_direct": false, "least_direct_gap_eV": 1.93, "density_g_per_cm3": 8.04, "volume_Å3_per_atom": 17.22, "magnetic_order": "none", "formation_energy_with_spin_orbit_eV_per_atom": -1.34, "band_gap_with_spin_orbit_eV": 1.64, "least_direct_gap_with_spin_orbit_eV": 1.92, "dimensions_of_bonding": 1, "is_polar": false, "nearest_neighbours_Å": {"Pd–F": 1.97, "Hg–F": 2.36}, "neighbours": {"Hg": "6 F (2 at 2.36 and 4 at 2.73 Å) and 1 Hg at 2.54 Å", "Pd": "4 F at 1.97 Å [PdF₄ square, angles 82 to 98°]", "F": "1 Pd at 1.97 Å and 3 Hg (1 at 2.36 and 2 at 2.73 Å)"}, "shortest_distances_of_other_pairs_Å": {"Hg–Pd": 3.46}, "lowest_mixture_of_other_formulas": [{"formula": "HgF2", "space_group": "Pnma", "share_of_atoms": 0.75, "formation_energy_eV_per_atom": -1.662, "structure_is_from": "the Materials Project"}, {"formula": "Pd3Hg", "space_group": "I4/mmm", "share_of_atoms": 0.143, "formation_energy_eV_per_atom": -0.191, "structure_is_from": "the Materials Project"}, {"formula": "PdF2", "space_group": "Pa-3", "share_of_atoms": 0.107, "formation_energy_eV_per_atom": -1.429, "structure_is_from": "the Materials Project"}], "energy_above_that_mixture_meV_per_atom": 74}, "structure": {"cell": {"a": 4.505, "b": 5.653, "c": 9.465}, "sites": [["Hg", "4i", 0, 0, 0.3658], ["Pd", "2a", 0, 0, 0], ["F", "8l", 0, 0.2289, 0.1567]], "relaxed_in": "r²SCAN+rVV10", "before_relaxation": {"source": "a calculated one, made by putting other elements into a structure from the Materials Project or the Crystallography Open Database and relaxing it with the learned potential PET-OMat", "space_group": "Immm", "cell": {"a": 4.575, "b": 6.278, "c": 9.572}, "sites": [["Hg", "4i", 0, 0, 0.3645], ["Pd", "2a", 0, 0, 0], ["F", "8l", 0, 0.2108, 0.154]]}}, "notes_on_the_results": {"notes": ["Through its 6 F, Hg shares edges with 6 Hg and 1 Pd, and corners with 4 Pd. Through its 4 F, Pd shares edges with 2 Hg, and corners with 8 Hg.", "The strongest bonds, judged by their lengths, form chains, and the shortest contact between those is Hg–F at 2.73 Å.", "The formation energy is relative to solid Hg, fcc Pd (ferromagnetic in r²SCAN+rVV10, unlike the real metal; the moments lower that metal by about 10 meV per Pd atom) and F₂ molecules.", "The HgF₂ in the mixture lies 8 meV per atom below a measured form, which is in space group Fm-3m (COD 1010580).", "The PdF₂ in the mixture lies 18 meV per atom below its usual form, which is in space group P4_2/mnm (COD 2310524).", "No moments survive from a start with parallel spins.", "The band gap is indirect, from the zone-boundary point k = (0, 0, 1) to the zone-boundary point k = (0, 0.5, 0.5). The least direct gap lies at a point near k = (0, 0.11, 1). Here k is in the reciprocal axes of the conventional cell."]}, "run_times": {"relaxation_and_ground_state": ["Our DFT code, r²SCAN+rVV10 single point, 2 runs (7 atoms, 72 k-points): 6 s and 7 s (spin-polarised) on 4 vCPUs (Intel Xeon).", "Our DFT code, r²SCAN+rVV10 relaxation (7 atoms, 72 k-points, 7 steps): 10 s on 4 vCPUs (Intel Xeon).", "Our DFT code, r²SCAN+rVV10 relaxation (7 atoms, 300 k-points, 2 steps): 10 s on 16 vCPUs (AMD EPYC).", "Our DFT code, r²SCAN+rVV10 single point with band energies, 2 runs (7 atoms, 75 k-points): 6 s (bands at 18 k-points) and 14 s (bands at 101 k-points) on 4 vCPUs (Intel Xeon).", "Our DFT code, r²SCAN+rVV10+SOC single point with band energies (7 atoms, 72 k-points, bands at 12 k-points): 15 s on 4 vCPUs (Intel Xeon).", "Together these used 6.5 vCPU-minutes."]}}